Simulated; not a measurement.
{"formula": "SrBiO3", "space_group": "P2_1/c", "property": "band gap under pressure", "method": {"name": "r²SCAN, from cells of slightly less and more volume with the shape and atoms relaxed, at 0 K", "program": "dft", "known_error": "In our tests of r²SCAN on nine mostly stiff crystals without moments, the gap's dE/d ln V was on average 1.0 eV from the measured one and its dE/dP 7 meV per GPa, though a soft crystal's error per GPa can be many times that."}, "notes": ["The slopes leave out spin–orbit coupling, which can change them.", "The remaining notes are on the crystal's structure and ground state.", "With spin–orbit coupling a gap in r²SCAN is usually too narrow, so it needn't be nearer the real one than the gap without."], "caution": "Some of these results are doubtful; see the notes after them.", "values": {"gap_slope_with_pressure_meV_per_GPa": 4.0, "gap_slope_with_log_volume_eV": -0.49, "least_direct_gap_slope_with_log_volume_eV": -0.91, "hydrostatic_bulk_modulus_GPa": 122}, "structure": {"cell": {"a": 5.948, "b": 6.128, "c": 10.362, "beta": 124.94}, "sites": [["Sr", "4e", 0.2365, 0.0502, 0.7507], ["Bi", "2a", 0, 0, 0], ["Bi", "2d", 0.5, 0, 0.5], ["O", "4e", 0.1298, 0.2154, 0.4413], ["O", "4e", 0.2344, 0.6932, 0.4476], ["O", "4e", 0.3419, 0.0417, 0.2376]], "relaxed_in": "r²SCAN", "starting_structure": "a measured one from the Crystallography Open Database"}, "ground_state": {"method": "r²SCAN", "program": "dft", "energy_above_hull_meV_per_atom": 0, "band_gap_eV": 0.72, "band_gap_with_spin_orbit_eV": 0.62, "magnetic_order": "none"}, "notes_on_the_results": {"notes": ["With 2% less and more volume (steps of 0.02 in ln V), and the shape and atoms relaxed, the pressure changes by +2.54 and −2.32 GPa, which is a bulk modulus of 122 GPa. Each 1% of volume changes a by 0.34%, b by 0.29% and c by 0.35%, and the angles too.", "The r²SCAN gap changes by +11 meV when squeezed and by −9 meV when stretched, so dE/d ln V is −0.49 eV and dE/dP is 4.0 meV per GPa.", "The least direct gap changes by +18 meV when squeezed and by −18 meV when stretched, so its dE/d ln V is −0.91 eV and its dE/dP is 7.5 meV per GPa.", "A slope of under 1 eV in the volume is within the method's error, so even its sign is unsure.", "The remaining notes are on the crystal's structure and ground state.", "Learned potentials relaxed some other structures of this formula and put them higher, and DFT didn't calculate them, so one may still be lower.", "At its size, the gap in r²SCAN is typically 20 to 40% too narrow, by our tests, and can be under half the real one."]}, "run_times": {"this_property": ["r²SCAN relaxation in a fixed cell, 7 runs (20 atoms, 126 k-points): from 20 s (2 steps) to 2.0 min (7 steps) on 16 vCPUs, summing to 7.6 min.", "r²SCAN single point with band energies, 3 runs (20 atoms, 72 k-points): from 8 s (bands at 60 k-points) to 17 s (bands at 82 k-points) on 16 vCPUs (AMD EPYC), summing to 35 s.", "Together these used 2.2 vCPU-hours."]}}